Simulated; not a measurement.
{"formula": "Rb3NpSe4", "space_group": "P2/c", "property": "orbital make-up of the electronic states", "method": {"name": "r²SCAN+rVV10, with Löwdin's projections of the states", "program": "our DFT code", "known_error": "In our tests on 61 crystals, our DFT code and VASP agreed within 0.05 eV on a centre and 1 point on a share nine times in ten, but another choice of orbitals often changes a share by 10 to 60% of itself, and typically moves a centre by 0.1 eV, or by 0.3 for an early metal's d and 0.7 for a metal's p."}, "notes": ["Our DFT code projects the states on free atoms' orbitals, made orthogonal by Löwdin's method, and our own script averages over energy, so counts and shares are approximate.", "A shell's centre is the mean energy of the middle 80% of its filled states, over all its element's atoms, and its marks are the means around their 10% and 90% points. Its count includes its share of the bonds, so a formally empty shell has one too.", "Energies are from the valence-band top, and states are counted down to −12 eV, or −17 for Rb 4p, Np 6d and Se 4p. A shell may have gaps between its marks, so its centre is a mean and needn't be a level. Weight in a distant band can pull a mark far out, and the centre too.", "In reality the 5f states of Np are much changed by spin–orbit coupling and by correlation, which are left out, so their figures are only a rough guide.", "The shares of the highest filled and the lowest empty state are means over any states that are degenerate with them. Those within 0.3 eV can differ, since a flatter band nearby can outweigh that state.", "The rest of the states lies in shells that aren't named, such as most elements' outer s, or in no orbital, as between the atoms. Most metals' empty p shells aren't projected on, so their neighbours' counts and shares take in part of that weight.", "The d shell of Np is wide enough to take in part of the neighbours' states, so its weight in the filled states can be too high.", "These states are calculated without spin–orbit coupling, which would split Rb 4p and Se 4p.", "The remaining notes are on the crystal's structure and ground state.", "A partly filled 5f shell has several states in r²SCAN, and a calculation can end in one that is up to 0.1 eV per atom above the lowest, with another gap and another ranking of the magnetic orders.", "The ground state's moments on neptunium are the spins alone, without the orbital moments that spin–orbit coupling brings. The real moments on neptunium, and their order, may be quite different, or they may vanish.", "r²SCAN puts the filled 5f levels of neptunium too high and the empty ones too low, so the real gap may be much wider than r²SCAN's.", "r²SCAN+rVV10 can choose the wrong magnetic order, or give one to a crystal that really has none."], "values": {"filled_shells": {"Rb 4p": {"electrons_per_atom": 6.0, "centre_eV": -10.41, "lower_mark_eV": -11.1, "upper_mark_eV": -9.9}, "Np 6d": {"electrons_per_atom": 2.5, "centre_eV": null, "lower_mark_eV": null, "upper_mark_eV": -1.1}, "Np 5f": {"electrons_per_atom": 3.9, "centre_eV": -0.88, "lower_mark_eV": -1.6, "upper_mark_eV": -0.1}, "Se 4p": {"electrons_per_atom": 4.7, "centre_eV": -1.29, "lower_mark_eV": -2.5, "upper_mark_eV": -0.4}}, "shares_within_0.3_eV_of_the_valence_band_top_percent": {"Se 4p": 57, "Np 5f": 36, "Np 6d": 3, "the rest": 4}, "shares_within_0.3_eV_of_the_conduction_band_bottom_percent": {"Np 5f": 55, "Se 4p": 40, "Np 6d": 1, "the rest": 4}, "shares_of_the_highest_filled_state_percent": {"Np 5f": 58, "Se 4p": 33, "Np 6d": 4, "the rest": 5}, "shares_of_the_lowest_empty_state_percent": {"Np 5f": 57, "Se 4p": 36, "Np 6d": 1, "the rest": 6}}, "structure": {"cell": {"a": 8.353, "b": 9.355, "c": 7.5, "beta": 109.37}, "sites": [["Rb", "2e", 0, 0.1079, 0.25], ["Rb", "2e", 0, 0.6098, 0.25], ["Rb", "2f", 0.5, 0.3895, 0.25], ["Np", "2f", 0.5, 0.8843, 0.25], ["Se", "4g", 0.283, 0.3168, 0.5479], ["Se", "4g", 0.3144, 0.1007, 1.0012]], "relaxed_in": "r²SCAN+rVV10", "starting_structure": "a calculated one from the Alexandria database"}, "ground_state": {"method": "r²SCAN+rVV10", "program": "our DFT code", "energy_above_hull_meV_per_atom": 57, "magnetic_order": "antiferromagnetic"}, "notes_on_the_results": {"notes": ["Part of Np 6d lies far down, among the s bands, which pull its lower mark down to −11.7 eV, and can pull its centre too, which comes out at −3.27 eV, so neither is given as a value.", "The highest energy at which Rb 4p holds most of the states is −9.73 eV, and the next band begins 6.80 eV above that."]}, "run_times": {"this_property": ["Our DFT code, r²SCAN+rVV10 single point with density of states (32 atoms, 36 k-points, 200-point k-mesh for the density of states, spin-polarised): 4.4 min on 16 vCPUs (Intel Xeon)."]}}